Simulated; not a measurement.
{"formula": "CsRb2Np3O12", "space_group": "R-3m", "property": "effective masses", "method": {"name": "r²SCAN without spin–orbit coupling or phonons, as the bare bands' conductivity masses, averaged over each edge's carriers at 300 K", "program": "The DFT code and BoltzTraP2 26.3.1"}, "notes": ["A carrier's mass is the harmonic mean over directions.", "The distance to the next band is the least at one k-point, among the states within 0.1 eV of the edge.", "A density-of-states mass gives the effective density of states at 300 K, and can lie under the conductivity mass where a band isn't parabolic.", "Values are capped at 50 mₑ. A heavier mass is only rough, and the interpolation's noise can make it far too light.", "In reality an actinide's 5f bands are much changed by spin–orbit coupling and by correlation, which are left out, so the figures for any edge that is made of them are only a rough guide.", "Coordinates of k are in the reciprocal axes of the conventional cell.", "The remaining notes are on the crystal's structure and ground state.", "Where empty 5f levels set the gap, that in r²SCAN can be far narrower than a hybrid functional's, and we haven't tested it against measurement.", "With spin–orbit coupling a gap in r²SCAN is usually too narrow, so it needn't be nearer the real one than the gap without."], "caution": "Some of these results are doubtful; see the notes after them.", "values": {"electron_mass_mₑ": 47, "electron_masses_by_direction_mₑ": {"in the ab plane": 40, "along c": "over 50"}, "electron_density_of_states_mass_mₑ": 17, "effective_density_of_conduction_states_at_300_K_per_cm3": 1.8e+21, "conduction_bottom_at": "zone-boundary point k = (0, 0, 1.5)", "distance_to_the_next_conduction_band_eV": 0.01, "hole_mass_mₑ": 5.1, "hole_masses_by_direction_mₑ": {"in the ab plane": 4.1, "along c": 10}, "hole_density_of_states_mass_mₑ": 4.7, "effective_density_of_valence_states_at_300_K_per_cm3": 2.6e+20, "valence_top_at": "zone-boundary point k = (0, 0, 1.5)", "distance_to_the_next_valence_band_eV": 0.19}, "structure": {"cell": {"a": 7.967, "c": 18.624}, "sites": [["Cs", "3a", 0, 0, 0], ["Rb", "6c", 0, 0, 0.3891], ["Np", "9d", 0.5, 0, 0.5], ["O", "18h", 0.1287, 0.8713, 0.1446], ["O", "18h", 0.1319, 0.8681, 0.7397]], "relaxed_in": "r²SCAN", "starting_structure": "a calculated one from the Alexandria database"}, "ground_state": {"method": "r²SCAN", "program": "dft", "energy_above_hull_meV_per_atom": 53, "magnetic_order": "none"}, "notes_on_the_results": {"notes": ["Electrons, whose edge lies at the zone-boundary point k = (0, 0, 1.5): 39.7 mₑ in the ab plane and 76 along c, with a harmonic mean of 47.3. Their density-of-states mass, with all bands and valleys, is 17.1 mₑ. At the edge's own wavevector, the next band lies 0.11 eV higher. Among the states within 0.1 eV of the edge, that vertical distance falls to about 0.01 eV.", "The gap of these bands, 1.23 eV, is well under HSE06's with spin–orbit coupling, 2.34, so their edges may be other states than the real ones, or have other shapes."], "on_the_method": {"known_error": "We have no test on bands as narrow as its electrons' and holes', whose masses depend strongly on the functional, and whose real carriers often hop as small polarons."}}, "run_times": {"this_property": ["r²SCAN single point with band energies (18 atoms, 3×3×3 k-mesh, bands at 28 k-points): 24 s on 4 vCPUs (Intel Xeon).", "r²SCAN single point with band energies, 3 runs (18 atoms, 3×3×3 k-mesh): from 23 s (bands at 107 k-points) to 51 s (bands at 320 k-points) on 16 vCPUs (Intel Xeon), summing to 2.0 min.", "BoltzTraP2, band interpolation and Boltzmann transport (18 atoms, 8 bands, 115 irreducible k-points): 4 s on 4 vCPUs (AMD EPYC).", "Together these used 34 vCPU-minutes."]}}